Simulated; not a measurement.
{"formula": "ScAm(BO3)2", "space_group": "R-3", "property": "relaxed structure and formation energy", "method": {"name": "r²SCAN", "program": "dft", "known_error": "On compounds of Pa to Cm in our tests, with or without rVV10, it missed over 50 measured formation enthalpies by 0.07 to 0.08 eV per atom and 147 volumes by 2.2% on average."}, "notes": ["DFT took every step of the relaxation. No distortion of lower symmetry was looked for, except any that an order of spins or orbitals brings, so the crystal may be unstable against one.", "The values with spin–orbit coupling rest on a further run, with no atom moved and the spins started along c. All the others leave it out. With Pa to Cm we haven't tested the coupling's effect on the formation energy against measurement, and it can differ much between functionals and between programs.", "The hull is built from a list of measured and predicted phases of these elements, in the same method. Most of those were relaxed by a learned potential and then loosely by DFT, which in a few left the potential's cell as it was.", "In our tests the cohesive energies of 22 transition metals missed by 0.4 eV per atom on average, and a compound carries its elements' errors in proportion.", "In our tests the cohesive energies of Th to Cm missed by up to 1 eV per atom.", "The density takes Am's mass number as 243.", "Our list of phases has no other structure of this formula, so none was compared.", "Nearly all the compounds of Am from which the hull is built are copies of like elements' compounds, so a missing competing phase is likelier than usual.", "A partly filled 5f shell has several states in r²SCAN, and a calculation can end in one that is up to 0.1 eV per atom above the lowest, with another gap and another ranking of the magnetic orders. In our tests against measurement, r²SCAN bound trivalent americium too weakly, by about 0.8 eV for each Am atom, and tetravalent by 0.4. So it can make americium divalent where it really isn't.", "The moments on americium are the spins alone, without the orbital moment. In trivalent americium, the usual kind, the orbital moment cancels the spin, so americium may really have no moment.", "Americium has no stable isotope, so this crystal is radioactive.", "With spin–orbit coupling a gap in r²SCAN is usually too narrow, so it needn't be nearer the real one than the gap without.", "r²SCAN can choose the wrong magnetic order, or give one to a crystal that really has none."], "caution": "Some of these results are doubtful; see the notes after them.", "values": {"formation_energy_eV_per_atom": -3.132, "energy_above_hull_meV_per_atom": 23, "cohesive_energy_eV_per_atom": 6.71, "band_gap_eV": 0.53, "gap_is_direct": false, "least_direct_gap_eV": 0.6, "density_g_per_cm3": 5.87, "volume_Å3_per_atom": 11.47, "magnetic_order": "ferromagnetic", "kind_of_order_is_decided_in_this_method": false, "net_moment_μB_per_formula_unit": 6.0, "formation_energy_with_spin_orbit_eV_per_atom": -3.142, "band_gap_with_spin_orbit_eV": 0.42, "dimensions_of_bonding": 3, "is_polar": false, "nearest_neighbours_Å": {"B–O": 1.38, "Sc–O": 2.11, "Am–O": 2.4}, "neighbours": {"Sc": "6 O at 2.11 Å [ScO₆ octahedron]", "Am": "6 O at 2.40 Å [AmO₆ octahedron, angles 87 to 93°]", "B": "3 O at 1.38 Å", "O": "1 B at 1.38 Å, 1 Sc at 2.11 Å (B–O–Sc 124°) and 1 Am at 2.40 Å"}, "shortest_distances_of_other_pairs_Å": {"Sc–Am": 3.94}, "lowest_mixture_of_other_formulas": [{"formula": "AmBO3", "space_group": "Cmcm", "share_of_atoms": 0.5, "formation_energy_eV_per_atom": -3.038, "structure_is_by_analogy": true}, {"formula": "ScBO3", "space_group": "R-3c", "share_of_atoms": 0.5, "formation_energy_eV_per_atom": -3.273, "structure_is_from": "the Materials Project"}], "energy_above_that_mixture_meV_per_atom": 23}, "structure": {"cell": {"a": 4.93, "c": 16.355}, "sites": [["Sc", "3a", 0, 0, 0], ["Am", "3b", 0, 0, 0.5], ["B", "6c", 0, 0, 0.2576], ["O", "18f", 0.0322, 0.2938, 0.7441]], "relaxed_in": "r²SCAN", "before_relaxation": {"source": "a guess, made by putting other elements into another crystal's structure, with its cell estimated from like compounds, by learned potentials and a fit to DFT's volumes", "space_group": "R-3", "cell": {"a": 4.947, "c": 16.169}, "sites": [["Sc", "3a", 0, 0, 0], ["Am", "3b", 0, 0, 0.5], ["B", "6c", 0, 0, 0.2566], ["O", "18f", 0.028, 0.2923, 0.7451]]}}, "notes_on_the_results": {"notes": ["The lowest orders that were compared lie within 1 meV per magnetic atom of each other, so in this method the crystal would order only below about 10 K, if at all, unless other pairs of spins couple more strongly.", "Through its 6 O, Sc shares corners with 6 Am and 6 B. Through its 6 O, Am shares corners with 6 Sc and 6 B. Through its 3 O, B shares corners with 3 Sc and 3 Am.", "The formation energy is relative to hcp Sc (ferromagnetic in r²SCAN, unlike the real metal; the moments lower that metal by about 40 meV per Sc atom), distorted double hcp Am (antiferromagnetic in r²SCAN, unlike the real metal), α-rhombohedral B and O₂ molecules.", "The relaxed crystal is itself among the listed phases, one built by analogy with a form of TmScB₂O₆.", "The magnetic order is undecided, since the lowest states are too close to rank with confidence.", "A distortion to a lower symmetry strains the crystal by up to 1.3% and shifts atoms by up to 0.02 Å, which is averaged out in the structure that is given.", "The band gap is indirect, from the zone-boundary point k = (0, 0.5, 1) to the zone-boundary point k = (0.5, 0, 0.5). Both edges of the gap belong to the majority spin. The least direct gap within one spin lies at the zone-boundary point k = (0.5, 0, 0.5). r²SCAN puts the filled 5f levels of americium too high and the empty ones too low, so the real gap may be much wider than r²SCAN's, as it was by 1.5 to 2 eV in our tests of three dioxides. Here k is in the reciprocal axes of the conventional cell.", "Spin–orbit coupling changes the gap by at most a third, and on average narrows the direct gaps by under a third of the least one, so the bands are taken not to be inverted by it."]}, "run_times": {"relaxation_and_ground_state": ["r²SCAN single point, 5 runs (10 atoms, spin-polarised): from 20 s (98 k-points) to 29 s (288 k-points, light settings) on 4 vCPUs (Intel Xeon), summing to 2.0 min.", "r²SCAN single point, 17 runs (spin-polarised): from 10 s (20 atoms, 121 k-points, light settings) to 79 s (20 atoms, 144 k-points, light settings) on 16 vCPUs (Intel Xeon), summing to 9.1 min.", "r²SCAN relaxation, 3 runs (spin-polarised): from 59 s (10 atoms, 432 k-points, 8 steps) to 6.6 min (20 atoms, 90 k-points, 10 steps) on 16 vCPUs (Intel Xeon), summing to 13 min.", "r²SCAN single point with band energies, 3 runs (10 atoms, 360 k-points, spin-polarised): from 32 s (bands at 15 k-points) to 71 s (bands at 602 k-points) on 16 vCPUs (Intel Xeon), summing to 2.7 min.", "r²SCAN single point with band energies (10 atoms, 100 k-points, bands at 16 k-points, spin-polarised): 71 s on 4 vCPUs (Intel Xeon).", "r²SCAN+SOC single point with band energies, 2 runs (10 atoms, 100 k-points): 74 s (bands at 16 k-points) and 3.9 min (with a search for the band edges over many further k-points) on 16 vCPUs (Intel Xeon).", "Together these used 8.2 vCPU-hours."]}}